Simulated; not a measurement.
{"formula": "C12H12ClCuN4O4S4", "space_group": "P-1", "property": "effective masses", "method": {"name": "r²SCAN+rVV10 without spin–orbit coupling or phonons, as the bare bands' conductivity masses, averaged over each edge's carriers at 300 K", "program": "The DFT code and BoltzTraP2 26.3.1"}, "notes": ["A carrier's mass is the harmonic mean over directions.", "The distance to the next band is the least at one k-point, among the states within 0.1 eV of the edge.", "A density-of-states mass gives the effective density of states at 300 K, and can lie under the conductivity mass where a band isn't parabolic.", "Values are capped at 50 mₑ. A heavier mass is only rough, and the interpolation's noise can make it far too light.", "Coordinates of k are in the reciprocal axes of the conventional cell.", "The remaining notes are on the crystal's structure and ground state.", "r²SCAN+rVV10 puts Cu's and Ag's filled d levels too high, so such a compound's gap is typically 0.6 to 1.1 eV too narrow, and can close."], "caution": "Some of these results are doubtful; see the notes after them.", "values": {"electron_mass_mₑ": 12, "electron_masses_by_direction_mₑ": {"at 9° from [110]": 6.5, "at 10° from [1−10]": 11, "normal to the ab plane": "over 50"}, "electron_mass_within_layers_mₑ": 8.2, "electron_density_of_states_mass_mₑ": 6.3, "effective_density_of_conduction_states_at_300_K_per_cm3": 3.9e+20, "conduction_bottom_at": "zone-boundary point k = (0, 0.5, 0)", "distance_to_the_next_conduction_band_eV": 0.0, "hole_mass_mₑ": 8.1, "hole_masses_by_direction_mₑ": {"at 3° from b": 3.5, "at 2° from a": 12, "normal to the ab plane": "over 50"}, "hole_mass_within_layers_mₑ": 5.4, "hole_density_of_states_mass_mₑ": 9.7, "effective_density_of_valence_states_at_300_K_per_cm3": 7.6e+20, "valence_top_at": "Γ", "distance_to_the_next_valence_band_eV": 0.0}, "structure": {"cell": {"a": 7.433, "b": 7.532, "c": 16.018, "alpha": 95.82, "beta": 90.6, "gamma": 91.38}, "sites": [["Cu", "2i", 0.2087, 0.2487, 0.2531], ["C", "2i", 0.1255, 0.7582, 0.8626], ["C", "2i", 0.1741, 0.7594, 0.1509], ["C", "2i", 0.186, 0.9259, 0.3561], ["C", "2i", 0.2141, 0.6111, 0.3621], ["C", "2i", 0.2083, 0.7836, 0.4053], ["C", "2i", 0.215, 0.8098, 0.4931], ["C", "2i", 0.2622, 0.7035, 0.6538], ["C", "2i", 0.3164, 0.1773, 0.4945], ["C", "2i", 0.2952, 0.7763, 0.9031], ["C", "2i", 0.3111, 0.788, 0.9905], ["C", "2i", 0.3282, 0.3233, 0.0169], ["C", "2i", 0.4442, 0.7857, 0.8502], ["O", "2i", 0.1665, 0.2958, 0.6863], ["O", "2i", 0.2257, 0.0977, 0.7888], ["O", "2i", 0.3016, 0.4054, 0.816], ["O", "2i", 0.4668, 0.2221, 0.7162], ["N", "2i", -0.0108, 0.7437, 0.8264], ["N", "2i", 0.1679, 0.045, 0.3165], ["N", "2i", 0.2189, 0.4705, 0.3254], ["N", "2i", 0.4322, 0.2084, 0.1931], ["H", "2i", 0.0493, 0.7779, 0.1853], ["H", "2i", 0.1673, 0.7996, 0.6814], ["H", "2i", 0.2146, 0.6209, 0.1483], ["H", "2i", 0.2109, 0.2397, 0.4612], ["H", "2i", 0.2399, 0.3804, 0.9724], ["H", "2i", 0.278, 0.8488, 0.1807], ["H", "2i", 0.2562, 0.5837, 0.6864], ["H", "2i", 0.3787, 0.2739, 0.5421], ["H", "2i", 0.2533, 0.2284, 0.0507], ["H", "2i", 0.3899, 0.4292, 0.0599], ["H", "2i", 0.3983, 0.7611, 0.6564], ["H", "2i", 0.4179, 0.1226, 0.4513], ["S", "2i", 0.1156, 0.8172, 0.0478], ["S", "2i", 0.199, 0.6231, 0.5475], ["S", "2i", 0.2292, 1.0078, 0.5559], ["S", "2i", 0.5034, 0.7824, 0.0497], ["Cl", "2i", 0.2914, 0.2546, 0.7519]], "relaxed_in": "r²SCAN+rVV10", "starting_structure": "a measured one from the Crystallography Open Database"}, "ground_state": {"method": "r²SCAN+rVV10", "program": "dft", "energy_above_hull_meV_per_atom": 544, "magnetic_order": "none"}, "notes_on_the_results": {"notes": ["Electrons, whose edge lies at the zone-boundary point k = (0, 0.5, 0): 6.46 mₑ at 9° from [110], 11.4 at 10° from [1−10] and 240 normal to the ab plane, with a harmonic mean of 12.2. Within the layers the mass runs from 6.46 mₑ at 9° from [110] to 11.4 at 10° from [1−10], with a harmonic mean of 8.25. Their density-of-states mass, with all bands and valleys, is 6.26 mₑ. At the edge's own wavevector, the next band lies 0.11 eV higher. Among the states within 0.1 eV of the edge, that vertical distance falls to zero.", "Holes, whose edge lies at Γ: 3.49 mₑ at 3° from b, 12.2 at 2° from a and 270 normal to the ab plane, with a harmonic mean of 8.07. Within the layers the mass runs from 3.49 mₑ at 3° from b to 12.2 along a, with a harmonic mean of 5.43. Their density-of-states mass, with all bands and valleys, is 9.75 mₑ. At the edge's own wavevector, the next band lies 0.04 eV lower. Among the states within 0.1 eV of the edge, that vertical distance falls to zero.", "With spin–orbit coupling the valence top is at a point near k = (0.08, 0, 0.17), so the holes' masses may differ from these.", "The remaining notes are on the crystal's structure and ground state.", "Its volume ends 7% smaller than in the measured structure from which it began. The calculation leaves out thermal and zero-point expansion."], "on_the_method": {"known_error": "We have no test on bands as narrow as its electrons' and holes', whose masses depend strongly on the functional, and whose real carriers often hop as small polarons."}}, "run_times": {"this_property": ["r²SCAN+rVV10 single point with band energies, 6 runs (76 atoms, 12 k-points): from 11 s (bands at 1 k-point) to 1.8 min (bands at 320 k-points) on 16 vCPUs (AMD EPYC), summing to 6.9 min.", "BoltzTraP2, band interpolation and Boltzmann transport (76 atoms, 12 bands, 510 irreducible k-points): 5 s on 4 vCPUs (AMD EPYC).", "Together these used 1.9 vCPU-hours."]}}